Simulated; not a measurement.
{"formula": "Ti5Sn3O", "space_group": "P6_3/mcm", "property": "orbital make-up of the electronic states", "method": {"name": "r²SCAN, with Löwdin's projections of the states", "program": "our DFT code", "known_error": "In our tests on 61 crystals, our DFT code and VASP agreed within 0.05 eV on a centre and 1 point on a share nine times in ten, but another choice of orbitals often changes a share by 10 to 60% of itself, and typically moves a centre by 0.1 eV, or by 0.3 for an early metal's d and 0.7 for a metal's p."}, "notes": ["Our DFT code projects the states on free atoms' orbitals, made orthogonal by Löwdin's method, and our own script averages over energy, so counts and shares are approximate.", "A shell's centre is the mean energy of the middle 80% of its filled states, over all its element's atoms, and its marks are the means around their 10% and 90% points. Its count includes its share of the bonds, so a formally empty shell has one too.", "What a shell has below the lowest energy that is counted, as in the 2s bands of N, O and F, is left out, so its count can be short.", "Energies are from the Fermi level, and states are counted down to −12 eV, or −17 for Sn 5s. A shell may have gaps between its marks, so its centre is a mean and needn't be a level. Weight in a distant band can pull a mark far out, and the centre too.", "Densities of states are of both spins, and are converged to about 5%, except beside narrow peaks and in dips. Those at the Fermi level are averaged over about 0.1 eV, so beside a steep edge they take in its tail.", "The rest of the states lies in shells that aren't named, such as most elements' outer s, or in no orbital, as between the atoms. Most metals' empty p shells aren't projected on, so their neighbours' counts and shares take in part of that weight.", "These states are calculated without spin–orbit coupling, which would split Sn 5p."], "values": {"filled_shells": {"Ti 3d": {"electrons_per_atom": 2.9, "centre_eV": -1.69, "lower_mark_eV": -5.5, "upper_mark_eV": -0.3}, "Sn 5s": {"electrons_per_atom": 1.4, "centre_eV": -8.24, "lower_mark_eV": -9.9, "upper_mark_eV": -4.8}, "Sn 5p": {"electrons_per_atom": 3.1, "centre_eV": -3.13, "lower_mark_eV": -6.1, "upper_mark_eV": -1.4}, "O 2p": {"electrons_per_atom": 5.0, "centre_eV": -6.63, "lower_mark_eV": -7.8, "upper_mark_eV": -4.9}}, "states_at_the_fermi_level_per_eV_per_atom": 0.61, "mean_states_per_eV_per_atom_in_ranges_from_the_fermi_level": {"−1.5 to 0 eV": 0.73, "−0.3 to 0 eV": 0.65, "0 to 0.3 eV": 0.64, "0 to 1.5 eV": 0.96}, "shares_at_the_fermi_level_percent": {"Ti 3d": 91, "Sn 5p": 4, "O 2p": 2, "the rest": 4}, "states_at_the_fermi_level_per_eV_per_atom_of_its_element": {"Ti 3d": 1.0, "Sn 5s": 0.005, "Sn 5p": 0.067, "O 2p": 0.096}}, "structure": {"cell": {"a": 8.007, "c": 5.391}, "sites": [["Ti", "4d", "1/3", "2/3", 0], ["Ti", "6g", 0.2205, 0, 0.25], ["Sn", "6g", 0.5962, 0, 0.25], ["O", "2b", 0, 0, 0]], "relaxed_in": "r²SCAN", "starting_structure": "a calculated one from the Alexandria database"}, "ground_state": {"method": "r²SCAN", "program": "our DFT code", "energy_above_hull_meV_per_atom": 13, "magnetic_order": "none"}, "notes_on_the_results": {"notes": ["Within 1.5 eV of the Fermi level the density of states, per eV and atom and averaged over about 0.1 eV, is highest (1.45) at +1.35 eV. Within 1.5 eV of the Fermi level it is lowest (0.54) at +0.30 eV."]}, "run_times": {"this_property": ["Our DFT code, r²SCAN single point with density of states (18 atoms, 175 k-points, 1,200-point k-mesh for the density of states): 46 s on 16 vCPUs (AMD EPYC)."]}}